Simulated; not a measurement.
{"formula": "LaY2Ru2", "space_group": "P4/mbm", "property": "Bader charges", "method": {"name": "r²SCAN, with Bader's analysis of the density", "program": "our DFT code", "known_error": "In our tests on over 100 crystals, our DFT code's and VASP's mean charges of an element differed by 0.01 e in the median, and by about 0.3 e at most, in perchlorates, where our DFT code's match a calculation with all the electrons."}, "notes": ["A Bader charge is not an oxidation state: in a salt it's usually smaller, and in an alloy it also counts how the atoms share the space.", "Our own script averages the atoms' charges, and gives any maximum of the density on a bond between two like atoms of a non-metal or metalloid to those atoms.", "Electrons between the atoms, as in an electride, count as an atom's unless the density has a maximum there."], "structure": {"cell": {"a": 8.063, "c": 3.534}, "sites": [["La", "2a", 0, 0, 0], ["Y", "4h", 0.1422, 0.6422, 0.5], ["Ru", "4g", 0.3424, 0.8424, 0]], "relaxed_in": "r²SCAN", "starting_structure": "a calculated one from the Open Quantum Materials Database"}, "values": {"mean_charges_e": {"La": 0.87, "Y": 1.47, "Ru": -1.9}, "mean_basin_volumes_Å3": {"La": 25.0, "Y": 15.9, "Ru": 29.1}}, "ground_state": {"method": "r²SCAN", "program": "our DFT code", "energy_above_hull_meV_per_atom": 116, "magnetic_order": "none"}, "run_times": {"this_property": ["Our DFT code, r²SCAN single point with Bader charges (10 atoms, 400 k-points): 28 s on 4 vCPUs (AMD EPYC)."]}}